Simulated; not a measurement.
{"formula": "CaCuO2", "space_group": "Cmmm", "property": "lattice thermal conductivity", "of": {"temperature_K": 300}, "method": {"name": "harmonic phonons by finite displacements in r²SCAN", "program": "Our DFT code for the forces and phonopy 4.13 for the interpolation, with our own scripts for the force constants and sums", "known_error": "In our tests of r²SCAN, 11 of 136 crystals with a measured structure had an imaginary mode, and in 7 crystals whose lowest mode was at 20i to 73i cm⁻¹, VASP's lay within 9 cm⁻¹ of it."}, "notes": ["The electrons are smeared by 0.15 eV, which weakens any anomaly that comes from the Fermi surface.", "The k-points can move a metal's low modes far: in our tests a denser mesh raised one by half in one metal, and made a large imaginary one real in another.", "The spectrum is that of this magnetic state, and weak moments that the real metal lacks could hide an instability.", "The remaining notes are on the crystal's structure and ground state.", "Without a U, r²SCAN can turn an insulating oxide or halide with moments into a metal.", "r²SCAN can give a metal moments that are too large, or that the real one lacks, and can choose the wrong order."], "caution": "Some of these results are doubtful; see the notes after them.", "structure": {"cell": {"a": 6.677, "b": 9.257, "c": 3.106}, "sites": [["Ca", "4e", 0.25, 0.25, 0], ["Cu", "2c", 0.5, 0, 0.5], ["Cu", "2d", 0, 0, 0.5], ["O", "4g", 0.1856, 0, 0], ["O", "4j", 0, 0.2992, 0.5]], "relaxed_in": "r²SCAN", "starting_structure": "a calculated one from the Materials Project"}, "values": {"conductivity_W_per_m_K": null}, "ground_state": {"method": "r²SCAN", "program": "our DFT code", "energy_above_hull_meV_per_atom": 102, "magnetic_order": "antiferromagnetic"}, "notes_on_the_results": {"notes": ["No conductivity was calculated, since the Boltzmann equation needs every phonon to be real.", "The imaginary modes weren't calculated again with more k-points, although too few can make one where the bands are steep.", "There are imaginary modes at 3 of the 9 wavevectors that were calculated. The lowest calculated mode is 53i cm⁻¹ at Γ. It has 69% of its kinetic energy on Cu, 20% on O and 11% on Ca, and moves the atoms mostly along a. Cu moves furthest. So in r²SCAN the crystal would distort at 0 K, but that functional can invent such a mode in a magnetic metal. In our test it gave a stable ferromagnet (hcp Co) a mode of about 250i cm⁻¹ in two codes, where PBEsol has a real one at 266 cm⁻¹.", "The remaining notes are on the crystal's structure and ground state.", "Another structure of this formula, one from the Materials Project in space group P4/mmm, lies 94 meV per atom below the crystal."]}, "run_times": {"this_property": ["Our DFT code, r²SCAN single point, 56 runs (spin-polarised): from 34 s (16 atoms, 480 k-points) to 14 min (64 atoms, 120 k-points) on 16 vCPUs, summing to 2.9 h.", "phonopy, phonon spectrum and thermal properties from given force constants (8 atoms): 2 s on 4 vCPUs (AMD EPYC).", "phonopy, phonon density of states from given force constants (8 atoms): 1 s on 4 vCPUs (AMD EPYC).", "Together these used 47 vCPU-hours."]}}